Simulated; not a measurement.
{"formula": "Y3RhPt2ZnSn2", "space_group": "Amm2", "property": "orbital make-up of the electronic states", "method": {"name": "r²SCAN, with Löwdin's projections of the states", "program": "our DFT code", "known_error": "In our tests on 61 crystals, our DFT code and VASP agreed within 0.05 eV on a centre and 1 point on a share nine times in ten, but another choice of orbitals often changes a share by 10 to 60% of itself, and typically moves a centre by 0.1 eV, or by 0.3 for an early metal's d and 0.7 for a metal's p."}, "notes": ["Our DFT code projects the states on free atoms' orbitals, made orthogonal by Löwdin's method, and our own script averages over energy, so counts and shares are approximate.", "A shell's centre is the mean energy of the middle 80% of its filled states, over all its element's atoms, and its marks are the means around their 10% and 90% points. Its count includes its share of the bonds, so a formally empty shell has one too.", "In our tests against measurement (in arXiv:1505.05245 and arXiv:2007.11150), r²SCAN put the d states of Zn and Cd 1.6 to 3.2 eV too high.", "Energies are from the Fermi level, and states are counted down to −12 eV, or −17 for Y 4d, Zn 3d, Sn 5s and Sn 5p. A shell may have gaps between its marks, so its centre is a mean and needn't be a level. Weight in a distant band can pull a mark far out, and the centre too.", "Densities of states are of both spins, and are converged to about 5%, except beside narrow peaks and in dips. Those at the Fermi level are averaged over about 0.1 eV, so beside a steep edge they take in its tail.", "The rest of the states lies in shells that aren't named, such as most elements' outer s, or in no orbital, as between the atoms. Most metals' empty p shells aren't projected on, so their neighbours' counts and shares take in part of that weight.", "The d shell of Y is wide enough to take in part of the neighbours' states, so its weight in the filled states and at the Fermi level can be too high.", "These states are calculated without spin–orbit coupling, which would split Pt 5d and Sn 5p."], "values": {"filled_shells": {"Y 4d": {"electrons_per_atom": 2.1, "centre_eV": -2.61, "lower_mark_eV": -5.9, "upper_mark_eV": -0.2}, "Rh 4d": {"electrons_per_atom": 8.5, "centre_eV": -2.41, "lower_mark_eV": -4.1, "upper_mark_eV": -1.1}, "Pt 5d": {"electrons_per_atom": 9.0, "centre_eV": -3.49, "lower_mark_eV": -4.4, "upper_mark_eV": -2.4}, "Zn 3d": {"electrons_per_atom": 10.0, "centre_eV": -7.03, "lower_mark_eV": -7.1, "upper_mark_eV": -6.9}, "Sn 5s": {"electrons_per_atom": 1.4, "centre_eV": -7.88, "lower_mark_eV": -9.4, "upper_mark_eV": -2.9}, "Sn 5p": {"electrons_per_atom": 2.9, "centre_eV": -3.04, "lower_mark_eV": -5.6, "upper_mark_eV": -0.5}}, "states_at_the_fermi_level_per_eV_per_atom": 0.69, "mean_states_per_eV_per_atom_in_ranges_from_the_fermi_level": {"−1.5 to 0 eV": 0.55, "−0.3 to 0 eV": 0.68, "0 to 0.3 eV": 0.54, "0 to 1.5 eV": 0.37}, "shares_at_the_fermi_level_percent": {"Y 4d": 45, "Sn 5p": 18, "Rh 4d": 9, "Pt 5d": 6, "Sn 5s": 1, "the rest": 21}, "states_at_the_fermi_level_per_eV_per_atom_of_its_element": {"Y 4d": 0.93, "Rh 4d": 0.55, "Pt 5d": 0.17, "Zn 3d": 0.012, "Sn 5s": 0.032, "Sn 5p": 0.57}}, "structure": {"cell": {"a": 3.8, "b": 13.026, "c": 7.536}, "sites": [["Y", "2a", 0, 0, 0], ["Y", "4d", 0, 0.1971, 0.3736], ["Rh", "2a", 0, 0, 0.5745], ["Pt", "4e", 0.5, 0.1664, 0.0798], ["Zn", "2b", 0.5, 0, 0.3194], ["Sn", "4e", 0.5, 0.1263, 0.7073]], "relaxed_in": "r²SCAN", "starting_structure": "a calculated one from the Open Quantum Materials Database"}, "ground_state": {"method": "r²SCAN", "program": "our DFT code", "energy_above_hull_meV_per_atom": 28, "magnetic_order": "none"}, "notes_on_the_results": {"notes": ["Within 1.5 eV of the Fermi level the density of states, per eV and atom and averaged over about 0.1 eV, is highest (0.74) at −0.05 eV. It stays above half of that from −1.58 to +0.58 eV, which reaches beyond those 1.5 eV. Within 1.5 eV of the Fermi level it is lowest (0.24) at +1.15 eV."]}, "run_times": {"this_property": ["Our DFT code, r²SCAN single point with density of states (9 atoms, 324 k-points, 1,700-point k-mesh for the density of states): 42 s on 16 vCPUs (AMD EPYC)."]}}